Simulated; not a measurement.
{"formula": "Y2IrCuC", "space_group": "P4/mmm", "property": "relaxed structure and formation energy", "method": {"name": "r²SCAN", "program": "dft", "known_error": "On alloys and other crystals with few anions or none in our tests, it missed measured formation enthalpies by 0.05 eV per atom and volumes by 1.5% on average. Its competing phases and elements may have used any of our builds. Put on one zero, their energies agreed within 0.13 meV per atom in nine of ten, but about one magnetic run in fifty ended in another state."}, "notes": ["A learned potential took the relaxation's first steps, and DFT finished it. No distortion of lower symmetry was looked for, except any that an order of spins or orbitals brings, so the crystal may be unstable against one.", "The values with spin–orbit coupling rest on a further run, with no atom moved. All the others leave it out.", "The hull is built from a list of measured and predicted phases of these elements, in the same method. Most of those were relaxed by a learned potential and then loosely by DFT, which in a few left the potential's cell as it was.", "In our tests the cohesive energies of 22 transition metals missed by 0.4 eV per atom on average, and a compound carries its elements' errors in proportion.", "The states at the Fermi level are averaged over about 0.1 eV.", "Our list of phases has no other structure of this formula, so none was compared."], "structure": {"cell": {"a": 4.954, "c": 3.823}, "sites": [["Y", "2e", 0, 0.5, 0.5], ["Ir", "1a", 0, 0, 0], ["Cu", "1c", 0.5, 0.5, 0], ["C", "1b", 0, 0, 0.5]], "relaxed_in": "r²SCAN", "before_relaxation": {"source": "a calculated one from the Alexandria database", "space_group": "P4/mmm", "cell": {"a": 4.966, "c": 3.858}, "sites": [["Y", "2e", 0, 0.5, 0.5], ["Ir", "1a", 0, 0, 0], ["Cu", "1c", 0.5, 0.5, 0], ["C", "1b", 0, 0, 0.5]]}}, "values": {"formation_energy_eV_per_atom": -0.528, "energy_above_hull_meV_per_atom": 44, "cohesive_energy_eV_per_atom": 5.9, "band_gap_eV": 0.0, "states_at_fermi_level_per_eV_per_atom": 0.29, "unenhanced_sommerfeld_coefficient_mJ_per_K2_per_mol_of_atoms": 0.68, "density_g_per_cm3": 7.89, "volume_Å3_per_atom": 18.76, "magnetic_order": "none", "formation_energy_with_spin_orbit_eV_per_atom": -0.528, "band_gap_with_spin_orbit_eV": 0.0, "states_at_fermi_level_with_spin_orbit_per_eV_per_atom": 0.3, "dimensions_of_bonding": 3, "is_polar": false, "nearest_neighbours_Å": {"Ir–C": 1.91, "Y–C": 2.48, "Y–Cu": 3.13}, "neighbours": {"Y": "2 C at 2.48 Å (180° apart), 4 Ir at 3.13 Å, 4 Cu at 3.13 Å and 4 Y at 3.50 Å", "Ir": "2 C at 1.91 Å (180° apart), 8 Y at 3.13 Å and 4 Cu at 3.50 Å", "Cu": "8 Y at 3.13 Å and 4 Ir at 3.50 Å", "C": "2 Ir at 1.91 Å (180° apart) and 4 Y at 2.48 Å [CIr₂Y₄ octahedron]"}, "shortest_distances_of_other_pairs_Å": {"Ir–Ir": 3.82, "Cu–Cu": 3.82}, "lowest_mixture_of_other_formulas": [{"formula": "Y4Ir3", "space_group": "R-3m", "share_of_atoms": 0.408, "formation_energy_eV_per_atom": -0.859, "structure_is_from": "Alexandria"}, {"formula": "Y4C7", "space_group": "P2_1/c", "share_of_atoms": 0.314, "formation_energy_eV_per_atom": -0.451, "structure_is_from": "the Materials Project"}, {"formula": "YCu5", "space_group": "P6/mmm", "share_of_atoms": 0.24, "formation_energy_eV_per_atom": -0.194, "structure_is_from": "the Materials Project"}, {"formula": "YIr2", "space_group": "Fd-3m", "share_of_atoms": 0.038, "formation_energy_eV_per_atom": -0.872, "structure_is_from": "the Materials Project"}], "energy_above_that_mixture_meV_per_atom": 44}, "notes_on_the_results": {"notes": ["The formation energy is relative to hcp Y (ferromagnetic in r²SCAN, unlike the real metal; the moments lower that metal by about 40 meV per Y atom), fcc Ir, fcc Cu and graphite.", "No lower state came from starting with parallel spins.", "Its electrons could fill whole bands, but these overlap the next by at least 1.80 eV."]}, "run_times": {"relaxation_and_ground_state": ["The learned potential PET-MAD, first guess at the structure, which DFT may not use (5 atoms): 11 s on 4 vCPUs (Intel Xeon).", "r²SCAN single point, 5 runs (5 atoms): from 6 s (350 k-points, light settings) to 10 s (882 k-points) on 4 vCPUs (AMD EPYC), summing to 38 s.", "r²SCAN relaxation, 2 runs (5 atoms): 9 s (882 k-points, 3 steps) and 12 s (384 k-points, 4 steps) on 4 vCPUs (AMD EPYC).", "r²SCAN single point with band energies (5 atoms, 448 k-points, bands at 228 k-points): 9 s on 4 vCPUs (AMD EPYC).", "r²SCAN single point with density of states (5 atoms, 250 k-points, 2,000-point k-mesh for the density of states): 14 s on 4 vCPUs (AMD EPYC).", "r²SCAN+SOC single point with density of states (5 atoms, 250 k-points, 2,000-point k-mesh for the density of states): 12 s on 16 vCPUs (AMD EPYC).", "Together these used 9.4 vCPU-minutes."]}}